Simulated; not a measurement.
{"formula": "CdAl3(BO3)4", "space_group": "R32", "property": "magnetic ground state among collinear orders", "method": {"name": "r²SCAN", "program": "dft", "known_error": "On oxides and halides that come out as metals without a U in our tests, it told rightly whether a magnet has a net moment or is an antiferromagnet in 25 of 44, and gave moments to 32 of 38 that have no magnetic order. Its competing phases and elements may have used any of our builds. Put on one zero, their energies agreed within 0.13 meV per atom in nine of ten, but about one magnetic run in fifty ended in another state."}, "notes": ["The moments are spins alone, and a site's is that within a sphere whose radius is about 0.4 of its atom's shortest bond.", "A label such as O2 counts that element's sites, in the structure's order.", "Without a U, r²SCAN can turn an insulating oxide or halide with moments into a metal.", "r²SCAN can give a metal moments that are too large, or that the real one lacks, and can choose the wrong order."], "caution": "Some of these results are doubtful; see the notes after them.", "values": {"magnetic_order": "ferromagnetic", "kind_of_order_is_decided_in_this_method": false, "net_moment_μB_per_formula_unit": 1.0, "magnetisation_T": 0.065, "site_moments_μB": {"O2": 0.06, "O3": 0.08}, "spin_polarisation_at_fermi_level_percent": -99, "whole_band_gap_of_the_insulating_spin_eV": 5.18, "list_of_orders": [{"order": "parallel spins", "energy_meV_per_magnetic_atom": 0}, {"order": "no moments", "energy_meV_per_magnetic_atom": 7.1}]}, "structure": {"cell": {"a": 9.276, "c": 7.245}, "sites": [["Cd", "3a", 0, 0, 0], ["Al", "9d", 0.5579, 0, 0], ["B", "3b", 0, 0, 0.5], ["B", "9e", 0.4433, 0, 0.5], ["O", "9e", 0.5914, 0, 0.5], ["O", "9e", 0.8519, 0, 0.5], ["O", "18f", 0.0348, 0.2208, 0.189]], "relaxed_in": "r²SCAN", "starting_structure": "a calculated one from the Alexandria database"}, "ground_state": {"method": "r²SCAN", "program": "dft", "energy_above_hull_meV_per_atom": 34}, "notes_on_the_results": {"notes": ["By their coarse meshes of k-points, the list's energies can be several meV off.", "The polarisation is averaged over about 0.1 eV, and is negative since it favours the minority spin.", "The magnetic order is undecided, since a rougher run with opposed spins, which are slight within the atomic spheres, ended near or below parallel spins and wasn't followed up. The values are for the lowest of the other states.", "No state is clearly lower than this one, of those found from eight collinear starts. The list's distances and energies, per magnetic atom, are from rougher runs with fewer k-points, on the structure relaxed from parallel spins. With the full k-points, and relaxed only where that promised a gain, the best other state lies 7.1 meV per magnetic atom higher. One rougher run, whose opposed spins are slight within the atomic spheres, ended 2.5 meV per magnetic atom above parallel spins, and isn't counted among the other states. So parallel spins may lead by less or not at all. The atoms that count as magnetic here are 3/4 of the O.", "The ground state's Fermi level lies about 0.2 eV below a gap of about 4.8 eV, with 1 hole between them for every 20 atoms. A functional without exact exchange, or a high symmetry, can spread out a carrier that the real crystal traps. It is a half-metal, with its gap in the majority spin."]}}